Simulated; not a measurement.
{"formula": "Pd2HfGa", "space_group": "Fm-3m", "property": "relaxed structure and ground state", "method": {"name": "revPBE", "program": "dft", "in_general": "The crystal is relaxed with density functional theory in a plane-wave PAW code, using revPBE, a GGA functional, with spin. DFT starts from a learned potential's guess (PET-MAD or PET-OMat) where that lies near the starting structure, and from the starting structure too where the guess goes far. A few collinear magnetic orders are tried wherever a moment survives, and the relaxation keeps the starting symmetry unless such an order lowers it. All this is at 0 K, for perfectly ordered crystals, without zero-point energy, spin–orbit coupling, a Hubbard U or long-range dispersion forces."}, "values": {"volume_Å3_per_atom": 16.91, "density_g_per_cm3": 11.32, "formation_energy_eV_per_atom": -0.704, "band_gap_eV": 0.0, "magnetic_order": "none"}, "structure": {"cell": {"a": 6.468}, "sites": [["Pd", "8c", 0.25, 0.25, 0.25], ["Hf", "4a", 0, 0, 0], ["Ga", "4b", 0.5, 0.5, 0.5]], "relaxed_in": "revPBE", "starting_structure": "a calculated one from the Alexandria database", "before_relaxation": {"space_group": "Fm-3m", "cell": {"a": 6.421}, "sites": [["Pd", "8c", 0.25, 0.25, 0.25], ["Hf", "4a", 0, 0, 0], ["Ga", "4b", 0.5, 0.5, 0.5]]}}, "notes_on_the_results": {"notes": ["Relaxed Pd₂HfGa: space group Fm-3m, 4 atoms in the primitive cell, 16.91 Å³ per atom, 11.32 g/cm³", "Neighbours: Pd has 4 Ga at 2.80 Å, 4 Hf at 2.80 Å and 6 Pd at 3.23 Å. Hf has 8 Pd at 2.80 Å and 6 Ga at 3.23 Å. Ga has 8 Pd at 2.80 Å and 6 Hf at 3.23 Å.", "Formation energy: −0.704 eV per atom, from fcc Pd (space group Fm-3m, ferromagnetic in revPBE, unlike the real metal), hcp Hf (space group P6_3/mmc) and α-Ga (space group Cmce).", "Magnetism: no moments. No lower state came from starting with parallel or opposed spins.", "Band gap (revPBE): none, so it is a metal. The density of states at the Fermi level, averaged over about 0.1 eV, is 0.59 per eV per atom."]}, "run_times": {"this_calculation": ["The learned potential PET-MAD, first guess at the structure, which DFT may not use (4 atoms): 13 s on 4 vCPUs (Intel Xeon).", "revPBE single point, 7 runs: from 4 s (4 atoms, 8×8×8 k-mesh, spin-polarised, light settings) to 10 s (8 atoms, 256 k-points, spin-polarised, light settings) on 4 vCPUs (Intel Xeon), summing to 47 s.", "revPBE relaxation, 2 runs (4 atoms): 8 s (8×8×8 k-mesh, 5 steps) and 11 s (15×15×15 k-mesh, 2 steps) on 4 vCPUs (Intel Xeon).", "revPBE single point with band energies (4 atoms, 9×9×9 k-mesh, bands at 108 k-points): 5 s on 4 vCPUs (Intel Xeon).", "Together these used 5.6 vCPU-minutes."]}}